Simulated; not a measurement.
{"series": "Y on Zn in ZnO", "what_changes": "the dopant's concentration, and with it the shape of its ordered array", "about": "These values are gathered from the members' own records, and the series may have further members that aren't given here. A pair of members is compared in the methods that have both. The methods disagree on it if two put it in opposite orders, each by more than any stated margin, and it's otherwise too close to tell if one is within that margin. Signs are counted likewise. A percentage is null where the mean size is within the margin. Agreement between methods doesn't show that they're right.", "quantities": [{"quantity": "free electrons for each dopant, with holes negative", "methods_and_checks": ["Plane-wave PAW calculations in VASP 6.6.1 (our patched build) of ordered supercells with the undoped lattice, on r²SCAN's structures (with rVV10 in a layered host), with no spin–orbit coupling. Our own script unfolds their bands onto the host's."], "members": [{"member": "1.39% of the Zn sites (5.9×10²⁰ cm⁻³)", "r²SCAN": 1.0, "TASK": 1.0, "LAK": 1.0}, {"member": "2.78% of the Zn sites (1.2×10²¹ cm⁻³)", "HSE06": 1.0, "r²SCAN": 1.0, "TASK": 1.0, "LAK": 1.0}, {"member": "6.25% of the Zn sites (2.6×10²¹ cm⁻³)", "HSE06": 1.0, "r²SCAN": 1.0, "TASK": 1.0, "LAK": 1.0}], "agreement": {"margin": 0.15, "all methods": {"on_each_member's_sign": {"agree": 3, "disagree": 0}, "on_each_pair's_order": {"agree": 0, "disagree": 0, "too_close_to_tell": 3}}, "TASK against r²SCAN": {"on_each_member's_sign": {"agree": 3, "disagree": 0}, "on_each_pair's_order": {"agree": 0, "disagree": 0, "too_close_to_tell": 3}, "mean_difference": 0.0, "mean_absolute_difference_as_percent_of_the_mean_size": 0.0, "mean_absolute_difference_in_changes_between_members_as_percent_of_their_mean_size": null}, "LAK against r²SCAN": {"on_each_member's_sign": {"agree": 3, "disagree": 0}, "on_each_pair's_order": {"agree": 0, "disagree": 0, "too_close_to_tell": 3}, "mean_difference": 0.0, "mean_absolute_difference_as_percent_of_the_mean_size": 0.0, "mean_absolute_difference_in_changes_between_members_as_percent_of_their_mean_size": null}, "HSE06 against r²SCAN": {"on_each_member's_sign": {"agree": 2, "disagree": 0}, "on_each_pair's_order": {"agree": 0, "disagree": 0, "too_close_to_tell": 1}, "mean_difference": 0.0, "mean_absolute_difference_as_percent_of_the_mean_size": 0.0, "mean_absolute_difference_in_changes_between_members_as_percent_of_their_mean_size": null}}}, {"quantity": "the change in the gap between the host's band edges, at the undoped lattice, in eV", "methods_and_checks": ["Plane-wave PAW calculations in VASP 6.6.1 (our patched build) of ordered supercells with the undoped lattice, on r²SCAN's structures (with rVV10 in a layered host), with no spin–orbit coupling. Our own script unfolds their bands onto the host's. None of these functionals has the carriers' dynamical screening, which narrows a real doped crystal's gap, and only the hybrid has part of their exchange. The gap's narrowing by carriers missed our check: for Si in β-Ga₂O₃ and Zn in GaAs, HSE06 gave only about 12% of that inferred from measurements, and the meta-GGAs about 5%. For 11 isovalent dopants in tetrahedral hosts and In₂O₃, HSE06's change of gap, with the lattice free, always had the measured sign, and a median error of 0.02 eV, or 18% (15 to 34% in the meta-GGAs). It missed our check on the differences between one host's dopants. The array's shape matters. For 147 dopants in two shapes of cell, scaled to one concentration, r²SCAN's change of gap differed by a median of 0.012 eV (28% of it), and for one in ten by over 0.04 eV, or more than its own size. The edges are the host's own, at Γ and at Γ, and each is the mean of any states that the dopant splits, at one k-point of the cell. Its own states, a split-off one or another valley may lie further into the gap."], "members": [{"member": "1.39% of the Zn sites (5.9×10²⁰ cm⁻³)", "r²SCAN": 0.023, "TASK": 0.005, "LAK": 0.03}, {"member": "2.78% of the Zn sites (1.2×10²¹ cm⁻³)", "HSE06": -0.079, "r²SCAN": 0.035, "TASK": -0.004, "LAK": 0.047}, {"member": "6.25% of the Zn sites (2.6×10²¹ cm⁻³)", "HSE06": -0.216, "r²SCAN": 0.006, "TASK": -0.084, "LAK": 0.027}], "agreement": {"margin": 0.01, "all methods": {"on_each_member's_sign": {"agree": 0, "disagree": 2, "too_close_to_tell": 1}, "on_each_pair's_order": {"agree": 1, "disagree": 0, "too_close_to_tell": 2}}, "TASK against r²SCAN": {"on_each_member's_sign": {"agree": 0, "disagree": 0, "too_close_to_tell": 3}, "on_each_pair's_order": {"agree": 2, "disagree": 0, "too_close_to_tell": 1}, "mean_difference": -0.049, "mean_absolute_difference_as_percent_of_the_mean_size": 229.7, "mean_absolute_difference_in_changes_between_members_as_percent_of_their_mean_size": 248.3}, "LAK against r²SCAN": {"on_each_member's_sign": {"agree": 2, "disagree": 0, "too_close_to_tell": 1}, "on_each_pair's_order": {"agree": 2, "disagree": 0, "too_close_to_tell": 1}, "mean_difference": 0.0133, "mean_absolute_difference_as_percent_of_the_mean_size": 62.5, "mean_absolute_difference_in_changes_between_members_as_percent_of_their_mean_size": 48.3}, "HSE06 against r²SCAN": {"on_each_member's_sign": {"agree": 0, "disagree": 1, "too_close_to_tell": 1}, "on_each_pair's_order": {"agree": 1, "disagree": 0}, "mean_difference": -0.168, "mean_absolute_difference_as_percent_of_the_mean_size": 819.5, "mean_absolute_difference_in_changes_between_members_as_percent_of_their_mean_size": 372.4}}}, {"quantity": "the change in the gap once the lattice is free, in eV", "methods_and_checks": ["Plane-wave PAW calculations in VASP 6.6.1 (our patched build) of ordered supercells with the undoped lattice, on r²SCAN's structures (with rVV10 in a layered host), with no spin–orbit coupling. Our own script unfolds their bands onto the host's. None of these functionals has the carriers' dynamical screening, which narrows a real doped crystal's gap, and only the hybrid has part of their exchange. The gap's narrowing by carriers missed our check: for Si in β-Ga₂O₃ and Zn in GaAs, HSE06 gave only about 12% of that inferred from measurements, and the meta-GGAs about 5%. For 11 isovalent dopants in tetrahedral hosts and In₂O₃, HSE06's change of gap, with the lattice free, always had the measured sign, and a median error of 0.02 eV, or 18% (15 to 34% in the meta-GGAs). It missed our check on the differences between one host's dopants. The array's shape matters. For 147 dopants in two shapes of cell, scaled to one concentration, r²SCAN's change of gap differed by a median of 0.012 eV (28% of it), and for one in ten by over 0.04 eV, or more than its own size. The edges are the host's own, at Γ and at Γ, and each is the mean of any states that the dopant splits, at one k-point of the cell. Its own states, a split-off one or another valley may lie further into the gap. To that is added the undoped host's change of gap, in r²SCAN, under the strain that would free the doped cell."], "members": [{"member": "1.39% of the Zn sites (5.9×10²⁰ cm⁻³)", "r²SCAN": 0.014, "TASK": -0.003, "LAK": 0.021}, {"member": "2.78% of the Zn sites (1.2×10²¹ cm⁻³)", "HSE06": -0.097, "r²SCAN": 0.017, "TASK": -0.022, "LAK": 0.029}, {"member": "6.25% of the Zn sites (2.6×10²¹ cm⁻³)", "HSE06": -0.259, "r²SCAN": -0.037, "TASK": -0.127, "LAK": -0.016}], "agreement": {"margin": 0.01, "all methods": {"on_each_member's_sign": {"agree": 1, "disagree": 1, "too_close_to_tell": 1}, "on_each_pair's_order": {"agree": 2, "disagree": 0, "too_close_to_tell": 1}}, "TASK against r²SCAN": {"on_each_member's_sign": {"agree": 1, "disagree": 1, "too_close_to_tell": 1}, "on_each_pair's_order": {"agree": 2, "disagree": 0, "too_close_to_tell": 1}, "mean_difference": -0.0487, "mean_absolute_difference_as_percent_of_the_mean_size": 214.7, "mean_absolute_difference_in_changes_between_members_as_percent_of_their_mean_size": 135.2}, "LAK against r²SCAN": {"on_each_member's_sign": {"agree": 3, "disagree": 0}, "on_each_pair's_order": {"agree": 2, "disagree": 0, "too_close_to_tell": 1}, "mean_difference": 0.0133, "mean_absolute_difference_as_percent_of_the_mean_size": 58.8, "mean_absolute_difference_in_changes_between_members_as_percent_of_their_mean_size": 25.9}, "HSE06 against r²SCAN": {"on_each_member's_sign": {"agree": 1, "disagree": 1}, "on_each_pair's_order": {"agree": 1, "disagree": 0}, "mean_difference": -0.168, "mean_absolute_difference_as_percent_of_the_mean_size": 622.2, "mean_absolute_difference_in_changes_between_members_as_percent_of_their_mean_size": 200.0}}}, {"quantity": "the Fermi level's depth into the conduction band, in eV", "methods_and_checks": ["Plane-wave PAW calculations in VASP 6.6.1 (our patched build) of ordered supercells with the undoped lattice, on r²SCAN's structures (with rVV10 in a layered host), with no spin–orbit coupling. Our own script unfolds their bands onto the host's. The rise of the absorption edge, or of the Fermi level over the valence edge, missed our check: for 10 donors in oxides and GaN, HSE06's was always above the measured one, by a median of 0.24 eV, or 82%, and the meta-GGAs' by 0.23 to 0.29 eV. It had the right order in 39 of the 41 pairs of one lab's samples that differ by over 0.05 eV. Between two shapes of cell, for 120 donors and acceptors in r²SCAN, the dopant's effect on the Fermi level differed by a median of 0.006 eV (2% of its depth), and for one in ten by over 0.04 eV (9%). Its effect on the mass differed by under 4% of the mass for nine in ten."], "members": [{"member": "1.39% of the Zn sites (5.9×10²⁰ cm⁻³)", "r²SCAN": 0.857, "TASK": 0.781, "LAK": 0.823}, {"member": "2.78% of the Zn sites (1.2×10²¹ cm⁻³)", "HSE06": 1.192, "r²SCAN": 1.194, "TASK": 1.124, "LAK": 1.158}, {"member": "6.25% of the Zn sites (2.6×10²¹ cm⁻³)", "HSE06": 1.802, "r²SCAN": 1.726, "TASK": 1.684, "LAK": 1.69}], "agreement": {"margin": 0.03, "all methods": {"on_each_member's_sign": {"agree": 3, "disagree": 0}, "on_each_pair's_order": {"agree": 3, "disagree": 0}}, "TASK against r²SCAN": {"on_each_member's_sign": {"agree": 3, "disagree": 0}, "on_each_pair's_order": {"agree": 3, "disagree": 0}, "mean_difference": -0.0627, "mean_absolute_difference_as_percent_of_the_mean_size": 5.0, "mean_absolute_difference_in_changes_between_members_as_percent_of_their_mean_size": 3.9}, "LAK against r²SCAN": {"on_each_member's_sign": {"agree": 3, "disagree": 0}, "on_each_pair's_order": {"agree": 3, "disagree": 0}, "mean_difference": -0.0353, "mean_absolute_difference_as_percent_of_the_mean_size": 2.8, "mean_absolute_difference_in_changes_between_members_as_percent_of_their_mean_size": 0.2}, "HSE06 against r²SCAN": {"on_each_member's_sign": {"agree": 2, "disagree": 0}, "on_each_pair's_order": {"agree": 1, "disagree": 0}, "mean_difference": 0.037, "mean_absolute_difference_as_percent_of_the_mean_size": 2.7, "mean_absolute_difference_in_changes_between_members_as_percent_of_their_mean_size": 14.7}}}, {"quantity": "the electrons' optical mass, in free electron masses", "methods_and_checks": ["Plane-wave PAW calculations in VASP 6.6.1 (our patched build) of ordered supercells with the undoped lattice, on r²SCAN's structures (with rVV10 in a layered host), with no spin–orbit coupling. Our own script unfolds their bands onto the host's. The masses missed our check against measured plasma energies: for 10 pairs of host and dopant, HSE06's median error was 32%, and the meta-GGAs' 19 to 34%. In HSE06, Mo in In₂O₃ got no mass, and counts as a miss. P in Ge was within 1%, Sn in In₂O₃ about 10% too light, C in GaAs 45% too heavy, and Nb in SrTiO₃ 65% too light. Two labs' masses for Al in ZnO themselves differ by a factor of 1.8. Between two shapes of cell, for 120 donors and acceptors in r²SCAN, the dopant's effect on the Fermi level differed by a median of 0.006 eV (2% of its depth), and for one in ten by over 0.04 eV (9%). Its effect on the mass differed by under 4% of the mass for nine in ten."], "members": [{"member": "1.39% of the Zn sites (5.9×10²⁰ cm⁻³)", "r²SCAN": 0.397, "TASK": 0.399, "LAK": 0.4}, {"member": "2.78% of the Zn sites (1.2×10²¹ cm⁻³)", "HSE06": 0.438, "r²SCAN": 0.47, "TASK": 0.46, "LAK": 0.47}, {"member": "6.25% of the Zn sites (2.6×10²¹ cm⁻³)", "HSE06": 0.531, "r²SCAN": 0.583, "TASK": 0.556, "LAK": 0.579}], "agreement": {"margin": 0.04, "all methods": {"on_each_member's_sign": {"agree": 3, "disagree": 0}, "on_each_pair's_order": {"agree": 3, "disagree": 0}}, "TASK against r²SCAN": {"on_each_member's_sign": {"agree": 3, "disagree": 0}, "on_each_pair's_order": {"agree": 3, "disagree": 0}, "mean_difference": -0.0117, "mean_absolute_difference_as_percent_of_the_mean_size": 2.7, "mean_absolute_difference_in_changes_between_members_as_percent_of_their_mean_size": 15.6}, "LAK against r²SCAN": {"on_each_member's_sign": {"agree": 3, "disagree": 0}, "on_each_pair's_order": {"agree": 3, "disagree": 0}, "mean_difference": -0.000333, "mean_absolute_difference_as_percent_of_the_mean_size": 0.5, "mean_absolute_difference_in_changes_between_members_as_percent_of_their_mean_size": 3.8}, "HSE06 against r²SCAN": {"on_each_member's_sign": {"agree": 2, "disagree": 0}, "on_each_pair's_order": {"agree": 1, "disagree": 0}, "mean_difference": -0.042, "mean_absolute_difference_as_percent_of_the_mean_size": 8.0, "mean_absolute_difference_in_changes_between_members_as_percent_of_their_mean_size": 17.7}}}, {"quantity": "the electrons' optical mass over that of the undoped host's rigid bands with as many, less one, in %", "methods_and_checks": ["Plane-wave PAW calculations in VASP 6.6.1 (our patched build) of ordered supercells with the undoped lattice, on r²SCAN's structures (with rVV10 in a layered host), with no spin–orbit coupling. Our own script unfolds their bands onto the host's. Between two shapes of cell, for 120 donors and acceptors in r²SCAN, the dopant's effect on the Fermi level differed by a median of 0.006 eV (2% of its depth), and for one in ten by over 0.04 eV (9%). Its effect on the mass differed by under 4% of the mass for nine in ten."], "members": [{"member": "1.39% of the Zn sites (5.9×10²⁰ cm⁻³)", "r²SCAN": 0.0, "TASK": 0.0, "LAK": 1.0}, {"member": "2.78% of the Zn sites (1.2×10²¹ cm⁻³)", "HSE06": -2.0, "r²SCAN": 0.0, "TASK": 0.0, "LAK": 0.0}, {"member": "6.25% of the Zn sites (2.6×10²¹ cm⁻³)", "HSE06": -3.0, "r²SCAN": 0.0, "TASK": -1.0, "LAK": 0.0}], "agreement": {"margin": 8.0, "all methods": {"on_each_member's_sign": {"agree": 0, "disagree": 0, "too_close_to_tell": 3}, "on_each_pair's_order": {"agree": 0, "disagree": 0, "too_close_to_tell": 3}}, "TASK against r²SCAN": {"on_each_member's_sign": {"agree": 0, "disagree": 0, "too_close_to_tell": 3}, "on_each_pair's_order": {"agree": 0, "disagree": 0, "too_close_to_tell": 3}, "mean_difference": -0.333, "mean_absolute_difference_as_percent_of_the_mean_size": null, "mean_absolute_difference_in_changes_between_members_as_percent_of_their_mean_size": null}, "LAK against r²SCAN": {"on_each_member's_sign": {"agree": 0, "disagree": 0, "too_close_to_tell": 3}, "on_each_pair's_order": {"agree": 0, "disagree": 0, "too_close_to_tell": 3}, "mean_difference": 0.333, "mean_absolute_difference_as_percent_of_the_mean_size": null, "mean_absolute_difference_in_changes_between_members_as_percent_of_their_mean_size": null}, "HSE06 against r²SCAN": {"on_each_member's_sign": {"agree": 0, "disagree": 0, "too_close_to_tell": 2}, "on_each_pair's_order": {"agree": 0, "disagree": 0, "too_close_to_tell": 1}, "mean_difference": -2.5, "mean_absolute_difference_as_percent_of_the_mean_size": null, "mean_absolute_difference_in_changes_between_members_as_percent_of_their_mean_size": null}}}, {"quantity": "the rise of the vertical absorption edge with electrons, at the undoped lattice, in eV", "methods_and_checks": ["Plane-wave PAW calculations in VASP 6.6.1 (our patched build) of ordered supercells with the undoped lattice, on r²SCAN's structures (with rVV10 in a layered host), with no spin–orbit coupling. Our own script unfolds their bands onto the host's. None of these functionals has the carriers' dynamical screening, which narrows a real doped crystal's gap, and only the hybrid has part of their exchange. The rise of the absorption edge, or of the Fermi level over the valence edge, missed our check: for 10 donors in oxides and GaN, HSE06's was always above the measured one, by a median of 0.24 eV, or 82%, and the meta-GGAs' by 0.23 to 0.29 eV. It had the right order in 39 of the 41 pairs of one lab's samples that differ by over 0.05 eV."], "members": [{"member": "1.39% of the Zn sites (5.9×10²⁰ cm⁻³)", "r²SCAN": 0.967, "TASK": 0.875, "LAK": 0.939}, {"member": "2.78% of the Zn sites (1.2×10²¹ cm⁻³)", "HSE06": 1.253, "r²SCAN": 1.363, "TASK": 1.258, "LAK": 1.339}, {"member": "6.25% of the Zn sites (2.6×10²¹ cm⁻³)", "HSE06": 1.822, "r²SCAN": 1.957, "TASK": 1.831, "LAK": 1.942}], "agreement": {"margin": 0.03, "all methods": {"on_each_member's_sign": {"agree": 3, "disagree": 0}, "on_each_pair's_order": {"agree": 3, "disagree": 0}}, "TASK against r²SCAN": {"on_each_member's_sign": {"agree": 3, "disagree": 0}, "on_each_pair's_order": {"agree": 3, "disagree": 0}, "mean_difference": -0.108, "mean_absolute_difference_as_percent_of_the_mean_size": 7.5, "mean_absolute_difference_in_changes_between_members_as_percent_of_their_mean_size": 3.4}, "LAK against r²SCAN": {"on_each_member's_sign": {"agree": 3, "disagree": 0}, "on_each_pair's_order": {"agree": 3, "disagree": 0}, "mean_difference": -0.0223, "mean_absolute_difference_as_percent_of_the_mean_size": 1.6, "mean_absolute_difference_in_changes_between_members_as_percent_of_their_mean_size": 1.3}, "HSE06 against r²SCAN": {"on_each_member's_sign": {"agree": 2, "disagree": 0}, "on_each_pair's_order": {"agree": 1, "disagree": 0}, "mean_difference": -0.123, "mean_absolute_difference_as_percent_of_the_mean_size": 7.4, "mean_absolute_difference_in_changes_between_members_as_percent_of_their_mean_size": 4.2}}}, {"quantity": "the lattice's mean linear strain over the dopants' density, in Å³", "methods_and_checks": ["r²SCAN in VASP 6.6.1 (our patched build): the stress of an ordered supercell, relaxed at the undoped lattice, over the host's stiffness. Against measured lattices, for 17 dopants in Si, Ge, diamond, GaAs, GaSb and two oxides, the median error in the strain over the dopants' density was 0.25 Å³, or 9%, with every sign right, which passed our check. In those oxides, Nb's in SrTiO₃ was 1% too large, and Sn's in In₂O₃ 37% too small. It has no layered host."], "members": [{"member": "1.39% of the Zn sites (5.9×10²⁰ cm⁻³)", "r²SCAN": 4.19}, {"member": "2.78% of the Zn sites (1.2×10²¹ cm⁻³)", "r²SCAN": 4.33}, {"member": "6.25% of the Zn sites (2.6×10²¹ cm⁻³)", "r²SCAN": 4.51}]}]}